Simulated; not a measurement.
{"formula": "Ba2Sb3", "space_group": "Immm", "property": "orbital make-up of the electronic states", "method": {"name": "r²SCAN+rVV10, with Löwdin's projections of the states", "program": "our DFT code", "known_error": "In our tests on 61 crystals, our DFT code and VASP agreed within 0.05 eV on a centre and 1 point on a share nine times in ten, but another choice of orbitals often changes a share by 10 to 60% of itself, and typically moves a centre by 0.1 eV, or by 0.3 for an early metal's d and 0.7 for a metal's p."}, "notes": ["Our DFT code projects the states on free atoms' orbitals, made orthogonal by Löwdin's method, and our own script averages over energy, so counts and shares are approximate.", "A shell's centre is the mean energy of the middle 80% of its filled states, over all its element's atoms, and its marks are the means around their 10% and 90% points. Its count includes its share of the bonds, so a formally empty shell has one too.", "Energies are from the Fermi level, and states are counted down to −17 eV. A shell may have gaps between its marks, so its centre is a mean and needn't be a level. Weight in a distant band can pull a mark far out, and the centre too.", "Densities of states are of both spins, and are converged to about 5%, except beside narrow peaks and in dips. Those at the Fermi level are averaged over about 0.1 eV, so beside a steep edge they take in its tail.", "The rest of the states lies in shells that aren't named, such as most elements' outer s, or in no orbital, as between the atoms. Most metals' empty p shells aren't projected on, so their neighbours' counts and shares take in part of that weight.", "The empty d shell of Ba is projected on for the shares, and not for the counts.", "The d shell of Ba is wide enough to take in part of the neighbours' states, so its weight at the Fermi level can be too high.", "These states are calculated without spin–orbit coupling, which would split Ba 5p and Sb 5p."], "caution": "The crystal's structure or ground state is in some doubt; see the notes after the results.", "values": {"filled_shells": {"Ba 5p": {"electrons_per_atom": 6.0, "centre_eV": -13.74, "lower_mark_eV": -13.9, "upper_mark_eV": -13.3}, "Sb 5s": {"electrons_per_atom": 1.8, "centre_eV": -8.88, "lower_mark_eV": -10.4, "upper_mark_eV": -5.4}, "Sb 5p": {"electrons_per_atom": 4.0, "centre_eV": -2.17, "lower_mark_eV": -5.3, "upper_mark_eV": -0.7}}, "states_at_the_fermi_level_per_eV_per_atom": 0.41, "mean_states_per_eV_per_atom_in_ranges_from_the_fermi_level": {"−1.5 to 0 eV": 0.6, "−0.3 to 0 eV": 0.42, "0 to 0.3 eV": 0.33, "0 to 1.5 eV": 0.36}, "shares_at_the_fermi_level_percent": {"Sb 5p": 69, "Ba 5d": 20, "Sb 5s": 7, "the rest": 4}, "states_at_the_fermi_level_per_eV_per_atom_of_its_element": {"Ba 5d": 0.21, "Sb 5s": 0.048, "Sb 5p": 0.47}}, "structure": {"cell": {"a": 4.636, "b": 7.645, "c": 10.079}, "sites": [["Ba", "4i", 0, 0, 0.275], ["Sb", "2b", 0, 0.5, 0.5], ["Sb", "4g", 0, 0.297, 0]], "relaxed_in": "r²SCAN+rVV10", "starting_structure": "a calculated one from the Alexandria database"}, "ground_state": {"method": "r²SCAN+rVV10", "program": "our DFT code", "energy_above_hull_meV_per_atom": 39, "magnetic_order": "none"}, "notes_on_the_results": {"notes": ["Within 1.5 eV of the Fermi level the density of states, per eV and atom and averaged over about 0.1 eV, is highest (1.03) at the lower end of that range. Within 1.5 eV of the Fermi level it is lowest (0.21) at +0.65 eV.", "The remaining notes are on the crystal's structure and ground state.", "The crystal lies 39 meV per atom above another structure of this formula, one from the Materials Project in space group P2_1/c."]}, "run_times": {"this_property": ["Our DFT code, r²SCAN+rVV10 single point with density of states, 2 runs (5 atoms, 9×9×9 k-mesh, 17×17×17 k-mesh for the density of states): 49 to 51 s each on 16 vCPUs (Intel Xeon).", "Of these, the runs added for the analysis of the shells (methods run: r²SCAN+rVV10) used 14 vCPU-minutes.", "Of these, the runs added for the analysis of the Fermi level (methods run: r²SCAN+rVV10) used 13 vCPU-minutes.", "A calculation may also rest on runs that weren't added for it."]}}